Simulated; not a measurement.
{"formula": "Mo3Ir", "space_group": "Pm-3n", "property": "surface energy and work function", "of": {"face": "(1 1 0)", "termination": "half a plane of Mo, with Mo at 0.88 Å and Ir at 1.76 Å beneath it as cut"}, "method": {"name": "r²SCAN on a slab", "program": "dft", "known_error": "In our r²SCAN tests, work functions were 0.2 eV too low on average and up to 0.7 (37 faces of 16 crystals), and five elements' mean surface energies within 21% of measurement; compounds' are untested."}, "notes": ["The surface stress is rough: in our test on one face of a metal, it went from 0.8 to 1.9 N/m with the mesh and the thickness.", "The cut leaves half of one plane on each side, and a face that ends in a whole plane can have very different values.", "The cut breaks 40.1 Mo–Mo (2.48 to 3.04 Å) and 22.9 Mo–Ir (2.78 Å) bonds per nm², for the two new faces together.", "The slab is bare and stoichiometric. A learned potential (PET-OMat) chose its cut and starting positions, from which r²SCAN relaxed it. A reconstruction may have been missed, and no other thickness was tried.", "The values leave out spin–orbit coupling."], "values": {"surface_energy_J_per_m2": 3.05, "work_function_eV": 4.3, "tensile_surface_stress_averaged_over_directions_N_per_m": 1.2, "outer_atoms_move_out_from_slab_middle_A": {"Mo": -0.26}}, "structure": {"cell": {"a": 4.967}, "sites": [["Mo", "6c", 0.25, 0, 0.5], ["Ir", "2a", 0, 0, 0]], "relaxed_in": "r²SCAN", "starting_structure": "a calculated one from the Materials Project", "slab": {"atoms": 48, "thickness_A": 10.5, "surface_cell": {"a": 4.97, "b": 14.05, "gamma": 90.0}}}, "ground_state": {"method": "r²SCAN", "program": "dft", "energy_above_hull_meV_per_atom": 75, "magnetic_order": "none"}, "notes_on_the_results": {"notes": ["Another cut of this face gives 3.1 J/m², as the mean of its two sides."]}, "run_times": {"this_property": ["The learned potential PET-OMat, first guess at the structure, which DFT may not use (8 atoms): 9 s on 4 vCPUs (AMD EPYC).", "The learned potential PET-OMat, screening and relaxations of candidate slabs, 3 runs (at most 112 atoms): from 48 s (1 face) to 99 s (8 faces) on 16 vCPUs, summing to 3.3 min.", "r²SCAN relaxation in a fixed cell, 6 runs (cell with vacuum): from 2.5 min (24 atoms, 48 k-points, 6 steps) to 23 min (64 atoms, 18 k-points, 17 steps) on 16 vCPUs (AMD EPYC), summing to 49 min.", "r²SCAN single point, 8 runs: from 22 s (16 atoms, 836 k-points) to 10 min (64 atoms, 40 k-points, cell with vacuum) on 16 vCPUs (AMD EPYC), summing to 16 min.", "r²SCAN single point, 4 runs: from 24 s (8 atoms, 1,694 k-points) to 94 s (16 atoms, 896 k-points) on 4 vCPUs, summing to 4.0 min.", "Together these used 18 vCPU-hours.", "These runs were for 6 cuts of its faces together."]}}